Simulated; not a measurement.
{"material": "amorphous Sc₀.₇Y₀.₃O₁.₅ on GaN", "family": "amorphous insulators on GaN and silicon carbide", "design": {"channel": "GaN", "host": "Sc", "guest": "Y", "share": 0.3, "nitrogen": 0}, "what": "one periodic stack of amorphous Sc₀.₇Y₀.₃O₁.₅ and GaN(0001), with two interfaces", "formula": "Ga120Sc31Y13H18N120O75", "method": "Quenched from the melt with the learned potential PET-MAD, and partly relaxed in r²SCAN with the channel's inner planes held. The barriers use this stack's line-up, HSE06 edges for the channel, and dielectric-dependent PBE0 edges for the vibrating glass. The channel is two mirrored halves, whose backs are capped with hydrogen and face each other across a gap.", "check_against_measurements": {"summary": "Barriers for holes were compared with 18 photoemission values from three groups, mostly of simple oxides on GaN. A change of insulator within one group's values was 0.63 eV off, against 1.03 eV for predicting no change, but among the metal oxides alone it was hardly better than predicting no change. Barriers for electrons failed the same check (1.6 eV off, no better than no change), and oxynitrides, the interface's own dipole and the other properties are unchecked.", "properties": {"barrier for holes": {"bar": "missed, with an error in a change of 0.63 eV, where 0.5 was allowed and predicting no change gives 1.03", "least_change_taken_as_resolved": "0.65 eV"}}, "failed": {"barrier for electrons": "an error in a change of 1.63 eV, against a bar of 0.50 and 1.60 for predicting no change"}}, "known_limit": "Against 12 measured cases on GaN and SiC, ten of this method's conduction edges were within about 0.8 eV, as often high as low. MgO's was about 3 eV too low, and that of an oxide of Al and Ti 1.5 eV too high. So a change in the barrier for electrons between insulators was no better than predicting none.", "caveats": ["By our own rule, a cell is partly crystallised if its cations' strongest Bragg peak is over half a perfect crystal's. Glassy ones have 0.15 to 0.4 of it, and some lie between.", "The hybrid's gaps of these glasses can miss those of real films by about 2 eV either way. Silica's is 9.9 eV against a measured 8.9 (Afanas'ev and Stesmans, 2000), and MgO's barriers on GaN are 2.3 eV for holes and 0.1 for electrons, against a measured 1.2 and 2.8 (Supardan and colleagues, 2019)."], "quench_ps": 13.8, "partly_crystallised": false, "strongest_bragg_peak_of_the_cations": 0.364, "barriers_ev": {"electrons": 1.869, "holes": 0.801}, "r2scan_gap_at_one_k_point_ev": 2.425, "largest_force_left_ev_angstrom": 0.078, "structure_from_learned_potential": {"lattice_angstrom": [[9.567, 5.524, 0.0], [-9.567, 5.524, 0.0], [0.0, 0.0, 47.123]], "sites_fractional": [["Ga", 0.0003, 0.5002, 0.595], ["Ga", 0.1672, 0.8331, 0.5951], ["Ga", 0.9999, 0.9998, 0.5963], ["Ga", 0.1669, 0.3331, 0.5954], ["Ga", 0.3336, 0.6655, 0.5946], ["Ga", 0.3325, 0.1657, 0.595], ["Ga", 0.4999, 0.4999, 0.5954], ["Ga", 0.6674, 0.8319, 0.5963], ["Ga", 0.4995, 0.9992, 0.5943], ["Ga", 0.6665, 0.3335, 0.5942], ["Ga", 0.8335, 0.6672, 0.597], ["Ga", 0.8337, 0.1672, 0.5944], ["N", 0.1671, 0.6664, 0.5817], ["N", 0.3331, 0.9986, 0.5812], ["N", 0.1656, 0.1657, 0.582], ["N", 0.3335, 0.4991, 0.5816], ["N", 0.5015, 0.8326, 0.5819], ["N", 0.4991, 0.3331, 0.5817], ["N", 0.6684, 0.6674, 0.5822], ["N", 0.8331, 0.9986, 0.5823], ["N", 0.6661, 0.1663, 0.5813], ["N", 0.834, 0.5016, 0.582], ["N", 0.9995, 0.8331, 0.5825], ["N", 0.9999, 0.3339, 0.5814], ["Ga", 0.1667, 0.6667, 0.5402], ["Ga", 0.3332, 0.9998, 0.5401], ["Ga", 0.1663, 0.1664, 0.5405], ["Ga", 0.3334, 0.4997, 0.5403], ["Ga", 0.5006, 0.8331, 0.5404], ["Ga", 0.4997, 0.3334, 0.5402], ["Ga", 0.6672, 0.667, 0.5407], ["Ga", 0.8334, 0.9994, 0.5406], ["Ga", 0.6666, 0.1666, 0.54], ["Ga", 0.8337, 0.5008, 0.5404], ["Ga", 0.9997, 0.8332, 0.5408], ["Ga", 0.0003, 0.3336, 0.5402], ["N", 0.0, 0.5, 0.5267], ["N", 0.1667, 0.8333, 0.5267], ["N", 0.0, 0.0, 0.5267], ["N", 0.1667, 0.3333, 0.5267], ["N", 0.3333, 0.6667, 0.5267], ["N", 0.3333, 0.1667, 0.5267], ["N", 0.5, 0.5, 0.5267], ["N", 0.6667, 0.8333, 0.5267], ["N", 0.5, 0.0, 0.5267], ["N", 0.6667, 0.3333, 0.5267], ["N", 0.8333, 0.6667, 0.5267], ["N", 0.8333, 0.1667, 0.5267], ["Ga", 0.0, 0.5, 0.4852], ["Ga", 0.1667, 0.8333, 0.4852], ["Ga", 0.0, 0.0, 0.4852], ["Ga", 0.1667, 0.3333, 0.4852], ["Ga", 0.3333, 0.6667, 0.4852], ["Ga", 0.3333, 0.1667, 0.4852], ["Ga", 0.5, 0.5, 0.4852], ["Ga", 0.6667, 0.8333, 0.4852], ["Ga", 0.5, 0.0, 0.4852], ["Ga", 0.6667, 0.3333, 0.4852], ["Ga", 0.8333, 0.6667, 0.4852], ["Ga", 0.8333, 0.1667, 0.4852], ["N", 0.1667, 0.6667, 0.4716], ["N", 0.3333, 1.0, 0.4716], ["N", 0.1667, 0.1667, 0.4716], ["N", 0.3333, 0.5, 0.4716], ["N", 0.5, 0.8333, 0.4716], ["N", 0.5, 0.3333, 0.4716], ["N", 0.6667, 0.6667, 0.4716], ["N", 0.8333, 1.0, 0.4716], ["N", 0.6667, 0.1667, 0.4716], ["N", 0.8333, 0.5, 0.4716], ["N", 0.0, 0.8333, 0.4716], ["N", 1.0, 0.3333, 0.4716], ["Ga", 0.1667, 0.6667, 0.4301], ["Ga", 0.3333, 1.0, 0.4301], ["Ga", 0.1667, 0.1667, 0.4301], ["Ga", 0.3333, 0.5, 0.4301], ["Ga", 0.5, 0.8333, 0.4301], ["Ga", 0.5, 0.3333, 0.4301], ["Ga", 0.6667, 0.6667, 0.4301], ["Ga", 0.8333, 1.0, 0.4301], ["Ga", 0.6667, 0.1667, 0.4301], ["Ga", 0.8333, 0.5, 0.4301], ["Ga", 0.0, 0.8333, 0.4301], ["Ga", 1.0, 0.3333, 0.4301], ["N", 0.0, 0.5, 0.4165], ["N", 0.1667, 0.8333, 0.4165], ["N", 0.0, 0.0, 0.4165], ["N", 0.1667, 0.3333, 0.4165], ["N", 0.3333, 0.6667, 0.4165], ["N", 0.3333, 0.1667, 0.4165], ["N", 0.5, 0.5, 0.4165], ["N", 0.6667, 0.8333, 0.4165], ["N", 0.5, 0.0, 0.4165], ["N", 0.6667, 0.3333, 0.4165], ["N", 0.8333, 0.6667, 0.4165], ["N", 0.8333, 0.1667, 0.4165], ["Ga", 0.0, 0.5, 0.375], ["Ga", 0.1667, 0.8333, 0.375], ["Ga", 0.0, 0.0, 0.375], ["Ga", 0.1667, 0.3333, 0.375], ["Ga", 0.3333, 0.6667, 0.375], ["Ga", 0.3333, 0.1667, 0.375], ["Ga", 0.5, 0.5, 0.375], ["Ga", 0.6667, 0.8333, 0.375], ["Ga", 0.5, 0.0, 0.375], ["Ga", 0.6667, 0.3333, 0.375], ["Ga", 0.8333, 0.6667, 0.375], ["Ga", 0.8333, 0.1667, 0.375], ["N", 0.1667, 0.6667, 0.3614], ["N", 0.3333, 1.0, 0.3614], ["N", 0.1667, 0.1667, 0.3614], ["N", 0.3333, 0.5, 0.3614], ["N", 0.5, 0.8333, 0.3614], ["N", 0.5, 0.3333, 0.3614], ["N", 0.6667, 0.6667, 0.3614], ["N", 0.8333, 1.0, 0.3614], ["N", 0.6667, 0.1667, 0.3614], ["N", 0.8333, 0.5, 0.3614], ["N", 0.0, 0.8333, 0.3614], ["N", 1.0, 0.3333, 0.3614], ["H", 0.3333, 1.0, 0.3397], ["H", 0.1667, 0.1667, 0.3397], ["H", 0.3333, 0.5, 0.3397], ["H", 0.5, 0.8333, 0.3397], ["H", 0.6667, 0.6667, 0.3397], ["H", 0.6667, 0.1667, 0.3397], ["H", 0.8333, 0.5, 0.3397], ["H", 0.0, 0.8333, 0.3397], ["H", 1.0, 0.3333, 0.3397], ["Ga", 0.9969, 0.5006, 0.9986], ["Ga", 0.1691, 0.8365, 0.9998], ["Ga", 0.0009, 0.0005, 0.9995], ["Ga", 0.1669, 0.3349, 0.0076], ["Ga", 0.3377, 0.6735, 0.9986], ["Ga", 0.3363, 0.1689, 0.9989], ["Ga", 0.5049, 0.5055, 0.9989], ["Ga", 0.6702, 0.8377, 0.9988], ["Ga", 0.5016, 0.0032, 0.9997], ["Ga", 0.6663, 0.3383, 0.001], ["Ga", 0.8365, 0.6708, 0.999], ["Ga", 0.8339, 0.1661, 0.0013], ["N", 0.1674, 0.6667, 0.0123], ["N", 0.3345, 0.0025, 0.0137], ["N", 0.1684, 0.168, 0.0134], ["N", 0.3356, 0.504, 0.0126], ["N", 0.503, 0.8359, 0.0133], ["N", 0.4986, 0.3377, 0.0136], ["N", 0.6688, 0.6705, 0.013], ["N", 0.8355, 0.0009, 0.0141], ["N", 0.668, 0.1701, 0.0137], ["N", 0.8351, 0.5045, 0.0137], ["N", 0.0029, 0.8359, 0.0137], ["N", 0.0004, 0.3364, 0.0141], ["Ga", 0.1668, 0.6667, 0.0543], ["Ga", 0.3336, 0.0, 0.0549], ["Ga", 0.1669, 0.1644, 0.0557], ["Ga", 0.3361, 0.5029, 0.0555], ["Ga", 0.501, 0.8341, 0.0547], ["Ga", 0.4997, 0.3339, 0.0549], ["Ga", 0.6677, 0.6677, 0.0546], ["Ga", 0.8332, 0.9992, 0.0552], ["Ga", 0.6662, 0.1668, 0.0551], ["Ga", 0.8338, 0.5012, 0.0549], ["Ga", 0.0002, 0.8331, 0.0549], ["Ga", 0.9982, 0.334, 0.056], ["N", 0.0, 0.5, 0.0687], ["N", 0.1667, 0.8333, 0.0687], ["N", 0.0, 0.0, 0.0687], ["N", 0.1667, 0.3333, 0.0687], ["N", 0.3333, 0.6667, 0.0687], ["N", 0.3333, 0.1667, 0.0687], ["N", 0.5, 0.5, 0.0687], ["N", 0.6667, 0.8333, 0.0687], ["N", 0.5, 0.0, 0.0687], ["N", 0.6667, 0.3333, 0.0687], ["N", 0.8333, 0.6667, 0.0687], ["N", 0.8333, 0.1667, 0.0687], ["Ga", 0.0, 0.5, 0.1102], ["Ga", 0.1667, 0.8333, 0.1102], ["Ga", 0.0, 0.0, 0.1102], ["Ga", 0.1667, 0.3333, 0.1102], ["Ga", 0.3333, 0.6667, 0.1102], ["Ga", 0.3333, 0.1667, 0.1102], ["Ga", 0.5, 0.5, 0.1102], ["Ga", 0.6667, 0.8333, 0.1102], ["Ga", 0.5, 0.0, 0.1102], ["Ga", 0.6667, 0.3333, 0.1102], ["Ga", 0.8333, 0.6667, 0.1102], ["Ga", 0.8333, 0.1667, 0.1102], ["N", 0.1667, 0.6667, 0.1238], ["N", 0.3333, 1.0, 0.1238], ["N", 0.1667, 0.1667, 0.1238], ["N", 0.3333, 0.5, 0.1238], ["N", 0.5, 0.8333, 0.1238], ["N", 0.5, 0.3333, 0.1238], ["N", 0.6667, 0.6667, 0.1238], ["N", 0.8333, 1.0, 0.1238], ["N", 0.6667, 0.1667, 0.1238], ["N", 0.8333, 0.5, 0.1238], ["N", 0.0, 0.8333, 0.1238], ["N", 1.0, 0.3333, 0.1238], ["Ga", 0.1667, 0.6667, 0.1653], ["Ga", 0.3333, 1.0, 0.1653], ["Ga", 0.1667, 0.1667, 0.1653], ["Ga", 0.3333, 0.5, 0.1653], ["Ga", 0.5, 0.8333, 0.1653], ["Ga", 0.5, 0.3333, 0.1653], ["Ga", 0.6667, 0.6667, 0.1653], ["Ga", 0.8333, 1.0, 0.1653], ["Ga", 0.6667, 0.1667, 0.1653], ["Ga", 0.8333, 0.5, 0.1653], ["Ga", 0.0, 0.8333, 0.1653], ["Ga", 1.0, 0.3333, 0.1653], ["N", 0.0, 0.5, 0.1789], ["N", 0.1667, 0.8333, 0.1789], ["N", 0.0, 0.0, 0.1789], ["N", 0.1667, 0.3333, 0.1789], ["N", 0.3333, 0.6667, 0.1789], ["N", 0.3333, 0.1667, 0.1789], ["N", 0.5, 0.5, 0.1789], ["N", 0.6667, 0.8333, 0.1789], ["N", 0.5, 0.0, 0.1789], ["N", 0.6667, 0.3333, 0.1789], ["N", 0.8333, 0.6667, 0.1789], ["N", 0.8333, 0.1667, 0.1789], ["Ga", 0.0, 0.5, 0.2205], ["Ga", 0.1667, 0.8333, 0.2205], ["Ga", 0.0, 0.0, 0.2205], ["Ga", 0.1667, 0.3333, 0.2205], ["Ga", 0.3333, 0.6667, 0.2205], ["Ga", 0.3333, 0.1667, 0.2205], ["Ga", 0.5, 0.5, 0.2205], ["Ga", 0.6667, 0.8333, 0.2205], ["Ga", 0.5, 0.0, 0.2205], ["Ga", 0.6667, 0.3333, 0.2205], ["Ga", 0.8333, 0.6667, 0.2205], ["Ga", 0.8333, 0.1667, 0.2205], ["N", 0.1667, 0.6667, 0.234], ["N", 0.3333, 1.0, 0.234], ["N", 0.1667, 0.1667, 0.234], ["N", 0.3333, 0.5, 0.234], ["N", 0.5, 0.8333, 0.234], ["N", 0.5, 0.3333, 0.234], ["N", 0.6667, 0.6667, 0.234], ["N", 0.8333, 1.0, 0.234], ["N", 0.6667, 0.1667, 0.234], ["N", 0.8333, 0.5, 0.234], ["N", 0.0, 0.8333, 0.234], ["N", 1.0, 0.3333, 0.234], ["H", 0.3333, 1.0, 0.2557], ["H", 0.1667, 0.1667, 0.2557], ["H", 0.3333, 0.5, 0.2557], ["H", 0.5, 0.8333, 0.2557], ["H", 0.6667, 0.6667, 0.2557], ["H", 0.6667, 0.1667, 0.2557], ["H", 0.8333, 0.5, 0.2557], ["H", 0.0, 0.8333, 0.2557], ["H", 1.0, 0.3333, 0.2557], ["O", 0.4997, 0.9955, 0.6341], ["Sc", 0.6551, 0.4901, 0.6584], ["O", 0.3418, 0.847, 0.9123], ["O", 0.5352, 0.7017, 0.9104], ["O", 0.9303, 0.553, 0.8329], ["O", 0.6722, 0.5316, 0.9082], ["O", 0.8577, 0.3433, 0.7316], ["O", 0.8301, 0.1649, 0.6338], ["O", 0.8303, 0.0287, 0.6819], ["O", 0.6657, 0.3315, 0.6338], ["O", 0.3299, 0.5242, 0.6857], ["O", 0.6701, 0.0764, 0.8592], ["O", 0.5629, 0.7472, 0.8501], ["Sc", 0.3414, 0.0091, 0.9361], ["Y", 0.299, 0.5055, 0.7732], ["Sc", 0.0198, 0.3289, 0.7499], ["O", 0.0719, 0.7831, 0.7843], ["O", 0.3404, 0.0045, 0.6796], ["Sc", 0.7503, 0.1481, 0.7193], ["O", 0.2709, 0.6161, 0.8073], ["O", 0.0212, 0.6933, 0.9064], ["Y", 0.502, 0.3396, 0.933], ["O", 0.5204, 0.3175, 0.858], ["O", 0.3481, 0.6769, 0.959], ["Sc", 0.1648, 0.4923, 0.659], ["Sc", 0.0749, 0.5053, 0.8281], ["Sc", 0.8365, 0.335, 0.6589], ["Y", 0.8491, 0.5496, 0.8783], ["O", 0.6639, 0.8305, 0.6365], ["O", 0.1696, 0.8365, 0.9602], ["O", 0.5857, 0.1622, 0.7337], ["Sc", 0.187, 0.3527, 0.8844], ["Sc", 0.3302, 0.6799, 0.7163], ["O", 0.1697, 0.1798, 0.8612], ["Sc", 0.1382, 0.9895, 0.7827], ["O", 0.1752, 0.6644, 0.6809], ["O", 0.9005, 0.1257, 0.7399], ["Y", 0.6699, 0.6592, 0.7321], ["O", 0.1753, 0.0327, 0.7414], ["Sc", 0.4979, 0.1697, 0.6569], ["O", 0.6992, 0.0104, 0.9116], ["Sc", 0.6976, 0.3903, 0.7226], ["O", 0.981, 0.4816, 0.9597], ["Sc", 0.6965, 0.6911, 0.9345], ["O", 0.9644, 0.9599, 0.7987], ["O", 0.1399, 0.1434, 0.6867], ["Y", 0.0402, 0.1643, 0.8212], ["Sc", 0.4937, 0.6572, 0.6588], ["O", 0.0024, 0.9996, 0.9607], ["Sc", 0.0013, 0.6635, 0.6611], ["O", 0.7507, 0.6393, 0.852], ["Sc", 0.3312, 0.1755, 0.8439], ["Y", 0.8351, 0.8338, 0.6703], ["O", 0.8337, 0.6627, 0.6369], ["Sc", 0.6861, 0.9086, 0.8722], ["O", 0.025, 0.3316, 0.8528], ["O", 0.5141, 0.5156, 0.6342], ["O", 0.1938, 0.676, 0.8585], ["O", 0.3674, 0.3913, 0.9063], ["Sc", 0.665, 0.9982, 0.6579], ["O", 0.3275, 0.4849, 0.8547], ["O", 0.8631, 0.865, 0.9117], ["O", 0.3323, 0.1472, 0.6336], ["Y", 0.3657, 0.0325, 0.7251], ["Sc", 0.8674, 0.0333, 0.9366], ["O", 0.3665, 0.0264, 0.8581], ["Sc", 0.1704, 0.0057, 0.6591], ["O", 0.3337, 0.664, 0.6343], ["O", 0.846, 0.1675, 0.9626], ["O", 0.1547, 0.3342, 0.6341], ["O", 0.8528, 0.8537, 0.7189], ["O", 0.8206, 0.4893, 0.6809], ["Sc", 0.5246, 0.8705, 0.9341], ["O", 0.5101, 0.1635, 0.914], ["O", 0.0626, 0.3454, 0.7927], ["Y", 0.3464, 0.3552, 0.7073], ["O", 0.3447, 0.168, 0.9603], ["Sc", 0.3315, 0.8306, 0.6582], ["O", 0.1698, 0.9787, 0.909], ["O", 0.8814, 0.0231, 0.8565], ["O", 0.285, 0.8211, 0.7324], ["O", 0.5103, 0.5216, 0.9592], ["Y", 0.1524, 0.645, 0.9336], ["Sc", 0.009, 0.0441, 0.7227], ["Y", 0.5415, 0.5378, 0.8702], ["O", 0.2012, 0.3254, 0.7414], ["O", 0.4576, 0.6466, 0.7422], ["Sc", 0.0137, 0.8457, 0.9371], ["O", 0.8442, 0.6942, 0.9601], ["Sc", 0.362, 0.6731, 0.8445], ["O", 0.1676, 0.8287, 0.6346], ["Y", 0.9182, 0.748, 0.8217], ["O", 0.003, 0.003, 0.6362], ["O", 0.5356, 0.4273, 0.7337], ["Y", 0.0538, 0.6779, 0.7453], ["Sc", 0.3741, 0.5445, 0.9311], ["O", 0.9953, 0.1742, 0.9051], ["O", 0.8219, 0.5821, 0.7398], ["O", 0.6408, 0.6397, 0.6843], ["Sc", 0.0057, 0.1747, 0.6586], ["O", 0.2438, 0.1651, 0.8061], ["O", 0.0566, 0.8735, 0.8552], ["Sc", 0.2044, 0.8473, 0.8775], ["O", 0.999, 0.3337, 0.6785], ["O", 0.1909, 0.4918, 0.9132], ["Sc", 0.562, 0.1666, 0.8741], ["O", 0.0274, 0.8334, 0.6806], ["Y", 0.7963, 0.3022, 0.9389], ["Sc", 0.026, 0.0028, 0.8823], ["O", 0.4876, 0.8242, 0.6817], ["O", 0.4924, 0.9928, 0.9609], ["O", 0.7958, 0.3292, 0.8919], ["O", 0.6726, 0.1658, 0.6792], ["O", 0.6788, 0.8495, 0.9591], ["O", 0.6646, 0.349, 0.9624], ["Sc", 0.8644, 0.1983, 0.8767], ["O", 0.1605, 0.5498, 0.745], ["O", 0.5143, 0.3213, 0.6826], ["O", 0.0003, 0.5019, 0.6348]]}, "structure_after_r2scan": {"lattice_angstrom": [[9.567, 5.524, 0.0], [-9.567, 5.524, 0.0], [0.0, 0.0, 47.123]], "sites_fractional": [["Ga", 0.9979, 0.4992, 0.595], ["Ga", 0.1657, 0.8331, 0.5948], ["Ga", 0.9983, 0.9995, 0.5959], ["Ga", 0.1657, 0.3332, 0.5951], ["Ga", 0.332, 0.6657, 0.5946], ["Ga", 0.332, 0.1663, 0.5955], ["Ga", 0.4984, 0.5002, 0.5957], ["Ga", 0.6657, 0.8321, 0.5966], ["Ga", 0.4985, 1.0, 0.5948], ["Ga", 0.6648, 0.3333, 0.595], ["Ga", 0.8313, 0.6672, 0.5967], ["Ga", 0.8318, 0.1673, 0.5949], ["N", 0.1652, 0.6658, 0.5816], ["N", 0.3324, 0.9993, 0.5814], ["N", 0.1651, 0.1658, 0.582], ["N", 0.3325, 0.4996, 0.5816], ["N", 0.5003, 0.8333, 0.5821], ["N", 0.4984, 0.3337, 0.582], ["N", 0.6665, 0.6676, 0.5822], ["N", 0.8314, 0.9991, 0.5824], ["N", 0.665, 0.1669, 0.5817], ["N", 0.8316, 0.501, 0.5822], ["N", 0.9979, 0.8328, 0.5823], ["N", 0.9981, 0.3332, 0.5814], ["Ga", 0.1665, 0.6666, 0.5403], ["Ga", 0.3333, 0.0, 0.5403], ["Ga", 0.1665, 0.1665, 0.5406], ["Ga", 0.3334, 0.4998, 0.5404], ["Ga", 0.5005, 0.8335, 0.5406], ["Ga", 0.4997, 0.3335, 0.5405], ["Ga", 0.667, 0.6671, 0.5408], ["Ga", 0.833, 0.9996, 0.5408], ["Ga", 0.6665, 0.1668, 0.5403], ["Ga", 0.8331, 0.5006, 0.5406], ["Ga", 0.9994, 0.8331, 0.5407], ["Ga", 0.9999, 0.3334, 0.5403], ["N", 0.0, 0.5, 0.5267], ["N", 0.1667, 0.8333, 0.5267], ["N", 0.0, 0.0, 0.5267], ["N", 0.1667, 0.3333, 0.5267], ["N", 0.3333, 0.6667, 0.5267], ["N", 0.3333, 0.1667, 0.5267], ["N", 0.5, 0.5, 0.5267], ["N", 0.6667, 0.8333, 0.5267], ["N", 0.5, 0.0, 0.5267], ["N", 0.6667, 0.3333, 0.5267], ["N", 0.8333, 0.6667, 0.5267], ["N", 0.8333, 0.1667, 0.5267], ["Ga", 0.0, 0.5, 0.4852], ["Ga", 0.1667, 0.8333, 0.4852], ["Ga", 0.0, 0.0, 0.4852], ["Ga", 0.1667, 0.3333, 0.4852], ["Ga", 0.3333, 0.6667, 0.4852], ["Ga", 0.3333, 0.1667, 0.4852], ["Ga", 0.5, 0.5, 0.4852], ["Ga", 0.6667, 0.8333, 0.4852], ["Ga", 0.5, 0.0, 0.4852], ["Ga", 0.6667, 0.3333, 0.4852], ["Ga", 0.8333, 0.6667, 0.4852], ["Ga", 0.8333, 0.1667, 0.4852], ["N", 0.1667, 0.6667, 0.4716], ["N", 0.3333, 1.0, 0.4716], ["N", 0.1667, 0.1667, 0.4716], ["N", 0.3333, 0.5, 0.4716], ["N", 0.5, 0.8333, 0.4716], ["N", 0.5, 0.3333, 0.4716], ["N", 0.6667, 0.6667, 0.4716], ["N", 0.8333, 1.0, 0.4716], ["N", 0.6667, 0.1667, 0.4716], ["N", 0.8333, 0.5, 0.4716], ["N", 0.0, 0.8333, 0.4716], ["N", 1.0, 0.3333, 0.4716], ["Ga", 0.1667, 0.6667, 0.4301], ["Ga", 0.3333, 1.0, 0.4301], ["Ga", 0.1667, 0.1667, 0.4301], ["Ga", 0.3333, 0.5, 0.4301], ["Ga", 0.5, 0.8333, 0.4301], ["Ga", 0.5, 0.3333, 0.4301], ["Ga", 0.6667, 0.6667, 0.4301], ["Ga", 0.8333, 1.0, 0.4301], ["Ga", 0.6667, 0.1667, 0.4301], ["Ga", 0.8333, 0.5, 0.4301], ["Ga", 0.0, 0.8333, 0.4301], ["Ga", 1.0, 0.3333, 0.4301], ["N", 0.0, 0.5, 0.4165], ["N", 0.1667, 0.8333, 0.4165], ["N", 0.0, 0.0, 0.4165], ["N", 0.1667, 0.3333, 0.4165], ["N", 0.3333, 0.6667, 0.4165], ["N", 0.3333, 0.1667, 0.4165], ["N", 0.5, 0.5, 0.4165], ["N", 0.6667, 0.8333, 0.4165], ["N", 0.5, 0.0, 0.4165], ["N", 0.6667, 0.3333, 0.4165], ["N", 0.8333, 0.6667, 0.4165], ["N", 0.8333, 0.1667, 0.4165], ["Ga", 0.0, 0.5, 0.375], ["Ga", 0.1667, 0.8333, 0.375], ["Ga", 0.0, 0.0, 0.375], ["Ga", 0.1667, 0.3333, 0.375], ["Ga", 0.3333, 0.6667, 0.375], ["Ga", 0.3333, 0.1667, 0.375], ["Ga", 0.5, 0.5, 0.375], ["Ga", 0.6667, 0.8333, 0.375], ["Ga", 0.5, 0.0, 0.375], ["Ga", 0.6667, 0.3333, 0.375], ["Ga", 0.8333, 0.6667, 0.375], ["Ga", 0.8333, 0.1667, 0.375], ["N", 0.1667, 0.6667, 0.3614], ["N", 0.3333, 1.0, 0.3614], ["N", 0.1667, 0.1667, 0.3614], ["N", 0.3333, 0.5, 0.3614], ["N", 0.5, 0.8333, 0.3614], ["N", 0.5, 0.3333, 0.3614], ["N", 0.6667, 0.6667, 0.3614], ["N", 0.8333, 1.0, 0.3614], ["N", 0.6667, 0.1667, 0.3614], ["N", 0.8333, 0.5, 0.3614], ["N", 0.0, 0.8333, 0.3614], ["N", 1.0, 0.3333, 0.3614], ["H", 0.3333, 1.0, 0.3397], ["H", 0.1667, 0.1667, 0.3397], ["H", 0.3333, 0.5, 0.3397], ["H", 0.5, 0.8333, 0.3397], ["H", 0.6667, 0.6667, 0.3397], ["H", 0.6667, 0.1667, 0.3397], ["H", 0.8333, 0.5, 0.3397], ["H", 0.0, 0.8333, 0.3397], ["H", 1.0, 0.3333, 0.3397], ["Ga", 0.9986, 0.5003, 0.9996], ["Ga", 0.1682, 0.8342, 0.9998], ["Ga", 0.9996, 0.9977, 0.9992], ["Ga", 0.1658, 0.3324, 0.0074], ["Ga", 0.337, 0.6708, 0.9986], ["Ga", 0.3358, 0.1661, 0.9989], ["Ga", 0.504, 0.5024, 0.999], ["Ga", 0.6688, 0.8348, 0.9986], ["Ga", 0.5001, 0.0, 0.9992], ["Ga", 0.6666, 0.3348, 0.0004], ["Ga", 0.8348, 0.6679, 0.9991], ["Ga", 0.8324, 0.163, 0.0009], ["N", 0.1684, 0.666, 0.0128], ["N", 0.3339, 0.0001, 0.0137], ["N", 0.1677, 0.1655, 0.0133], ["N", 0.335, 0.5015, 0.0128], ["N", 0.5023, 0.8337, 0.0133], ["N", 0.4994, 0.335, 0.0134], ["N", 0.6676, 0.6682, 0.0132], ["N", 0.8345, 0.9985, 0.0139], ["N", 0.6667, 0.1667, 0.0135], ["N", 0.8343, 0.5019, 0.0137], ["N", 0.0019, 0.8335, 0.0137], ["N", 0.999, 0.3333, 0.0142], ["Ga", 0.1671, 0.667, 0.0544], ["Ga", 0.3336, 0.9997, 0.0547], ["Ga", 0.1668, 0.1641, 0.0554], ["Ga", 0.3359, 0.5026, 0.0553], ["Ga", 0.501, 0.834, 0.0545], ["Ga", 0.4999, 0.3336, 0.0547], ["Ga", 0.6674, 0.6675, 0.0545], ["Ga", 0.8331, 0.999, 0.0549], ["Ga", 0.6658, 0.1663, 0.0548], ["Ga", 0.8333, 0.5008, 0.0548], ["Ga", 0.0001, 0.8328, 0.0547], ["Ga", 0.9979, 0.3335, 0.0559], ["N", 0.0, 0.5, 0.0687], ["N", 0.1667, 0.8333, 0.0687], ["N", 0.0, 0.0, 0.0687], ["N", 0.1667, 0.3333, 0.0687], ["N", 0.3333, 0.6667, 0.0687], ["N", 0.3333, 0.1667, 0.0687], ["N", 0.5, 0.5, 0.0687], ["N", 0.6667, 0.8333, 0.0687], ["N", 0.5, 0.0, 0.0687], ["N", 0.6667, 0.3333, 0.0687], ["N", 0.8333, 0.6667, 0.0687], ["N", 0.8333, 0.1667, 0.0687], ["Ga", 0.0, 0.5, 0.1102], ["Ga", 0.1667, 0.8333, 0.1102], ["Ga", 0.0, 0.0, 0.1102], ["Ga", 0.1667, 0.3333, 0.1102], ["Ga", 0.3333, 0.6667, 0.1102], ["Ga", 0.3333, 0.1667, 0.1102], ["Ga", 0.5, 0.5, 0.1102], ["Ga", 0.6667, 0.8333, 0.1102], ["Ga", 0.5, 0.0, 0.1102], ["Ga", 0.6667, 0.3333, 0.1102], ["Ga", 0.8333, 0.6667, 0.1102], ["Ga", 0.8333, 0.1667, 0.1102], ["N", 0.1667, 0.6667, 0.1238], ["N", 0.3333, 1.0, 0.1238], ["N", 0.1667, 0.1667, 0.1238], ["N", 0.3333, 0.5, 0.1238], ["N", 0.5, 0.8333, 0.1238], ["N", 0.5, 0.3333, 0.1238], ["N", 0.6667, 0.6667, 0.1238], ["N", 0.8333, 1.0, 0.1238], ["N", 0.6667, 0.1667, 0.1238], ["N", 0.8333, 0.5, 0.1238], ["N", 0.0, 0.8333, 0.1238], ["N", 1.0, 0.3333, 0.1238], ["Ga", 0.1667, 0.6667, 0.1653], ["Ga", 0.3333, 1.0, 0.1653], ["Ga", 0.1667, 0.1667, 0.1653], ["Ga", 0.3333, 0.5, 0.1653], ["Ga", 0.5, 0.8333, 0.1653], ["Ga", 0.5, 0.3333, 0.1653], ["Ga", 0.6667, 0.6667, 0.1653], ["Ga", 0.8333, 1.0, 0.1653], ["Ga", 0.6667, 0.1667, 0.1653], ["Ga", 0.8333, 0.5, 0.1653], ["Ga", 0.0, 0.8333, 0.1653], ["Ga", 1.0, 0.3333, 0.1653], ["N", 0.0, 0.5, 0.1789], ["N", 0.1667, 0.8333, 0.1789], ["N", 0.0, 0.0, 0.1789], ["N", 0.1667, 0.3333, 0.1789], ["N", 0.3333, 0.6667, 0.1789], ["N", 0.3333, 0.1667, 0.1789], ["N", 0.5, 0.5, 0.1789], ["N", 0.6667, 0.8333, 0.1789], ["N", 0.5, 0.0, 0.1789], ["N", 0.6667, 0.3333, 0.1789], ["N", 0.8333, 0.6667, 0.1789], ["N", 0.8333, 0.1667, 0.1789], ["Ga", 0.0, 0.5, 0.2205], ["Ga", 0.1667, 0.8333, 0.2205], ["Ga", 0.0, 0.0, 0.2205], ["Ga", 0.1667, 0.3333, 0.2205], ["Ga", 0.3333, 0.6667, 0.2205], ["Ga", 0.3333, 0.1667, 0.2205], ["Ga", 0.5, 0.5, 0.2205], ["Ga", 0.6667, 0.8333, 0.2205], ["Ga", 0.5, 0.0, 0.2205], ["Ga", 0.6667, 0.3333, 0.2205], ["Ga", 0.8333, 0.6667, 0.2205], ["Ga", 0.8333, 0.1667, 0.2205], ["N", 0.1667, 0.6667, 0.234], ["N", 0.3333, 1.0, 0.234], ["N", 0.1667, 0.1667, 0.234], ["N", 0.3333, 0.5, 0.234], ["N", 0.5, 0.8333, 0.234], ["N", 0.5, 0.3333, 0.234], ["N", 0.6667, 0.6667, 0.234], ["N", 0.8333, 1.0, 0.234], ["N", 0.6667, 0.1667, 0.234], ["N", 0.8333, 0.5, 0.234], ["N", 0.0, 0.8333, 0.234], ["N", 1.0, 0.3333, 0.234], ["H", 0.3333, 1.0, 0.2557], ["H", 0.1667, 0.1667, 0.2557], ["H", 0.3333, 0.5, 0.2557], ["H", 0.5, 0.8333, 0.2557], ["H", 0.6667, 0.6667, 0.2557], ["H", 0.6667, 0.1667, 0.2557], ["H", 0.8333, 0.5, 0.2557], ["H", 0.0, 0.8333, 0.2557], ["H", 1.0, 0.3333, 0.2557], ["O", 0.4989, 0.9989, 0.6346], ["Sc", 0.653, 0.492, 0.6588], ["O", 0.3367, 0.8396, 0.912], ["O", 0.5266, 0.6892, 0.911], ["O", 0.9185, 0.5426, 0.8325], ["O", 0.6679, 0.5237, 0.9081], ["O", 0.8197, 0.3375, 0.7332], ["O", 0.8257, 0.1658, 0.6343], ["O", 0.8349, 0.0275, 0.6815], ["O", 0.6605, 0.3309, 0.6347], ["O", 0.3203, 0.5259, 0.6857], ["O", 0.6586, 0.0702, 0.8584], ["O", 0.5458, 0.7332, 0.8504], ["Sc", 0.3346, 0.0028, 0.9357], ["Y", 0.274, 0.4894, 0.7711], ["Sc", 0.9877, 0.3225, 0.7495], ["O", 0.0383, 0.7685, 0.7819], ["O", 0.3327, 0.0035, 0.6795], ["Sc", 0.7086, 0.1426, 0.7226], ["O", 0.2546, 0.5938, 0.8071], ["O", 0.0132, 0.6817, 0.9075], ["Y", 0.5032, 0.3329, 0.9329], ["O", 0.5075, 0.3099, 0.8571], ["O", 0.3455, 0.6693, 0.9593], ["Sc", 0.1595, 0.4931, 0.6581], ["Sc", 0.0573, 0.4871, 0.8266], ["Sc", 0.8332, 0.3367, 0.6608], ["Y", 0.8444, 0.544, 0.8779], ["O", 0.6603, 0.8309, 0.6368], ["O", 0.1653, 0.8304, 0.9604], ["O", 0.5411, 0.1557, 0.7348], ["Sc", 0.1773, 0.3388, 0.8854], ["Sc", 0.2971, 0.6716, 0.717], ["O", 0.1564, 0.1649, 0.8618], ["Sc", 0.1073, 0.9761, 0.7818], ["O", 0.1697, 0.6651, 0.6797], ["O", 0.8631, 0.1188, 0.7401], ["Y", 0.6422, 0.6604, 0.7318], ["O", 0.1391, 0.0285, 0.7411], ["Sc", 0.4946, 0.1704, 0.6585], ["O", 0.6911, 0.996, 0.9106], ["Sc", 0.646, 0.3768, 0.7249], ["O", 0.9908, 0.4841, 0.9609], ["Sc", 0.6909, 0.6836, 0.9342], ["O", 0.9405, 0.947, 0.8007], ["O", 0.1353, 0.1425, 0.6857], ["Y", 0.0241, 0.1535, 0.8218], ["Sc", 0.4873, 0.6575, 0.6593], ["O", 0.9961, 0.992, 0.9606], ["Sc", 0.9969, 0.6644, 0.6601], ["O", 0.7381, 0.628, 0.8521], ["Sc", 0.3184, 0.1677, 0.843], ["Y", 0.829, 0.8293, 0.6704], ["O", 0.8288, 0.6643, 0.6365], ["Sc", 0.6705, 0.9009, 0.8708], ["O", 0.0139, 0.3194, 0.8526], ["O", 0.5098, 0.5157, 0.6345], ["O", 0.1837, 0.665, 0.8586], ["O", 0.3599, 0.3791, 0.9073], ["Sc", 0.6626, 0.9978, 0.6588], ["O", 0.3154, 0.4666, 0.8554], ["O", 0.8577, 0.8552, 0.9125], ["O", 0.3324, 0.1509, 0.6342], ["Y", 0.3217, 0.0206, 0.7249], ["Sc", 0.8595, 0.0245, 0.9364], ["O", 0.3538, 0.0196, 0.8577], ["Sc", 0.1646, 0.0052, 0.6583], ["O", 0.33, 0.6655, 0.6342], ["O", 0.8414, 0.1628, 0.9622], ["O", 0.1521, 0.3355, 0.6337], ["O", 0.8342, 0.8496, 0.7194], ["O", 0.8238, 0.4981, 0.6799], ["Sc", 0.5183, 0.8613, 0.9338], ["O", 0.4951, 0.1533, 0.9128], ["O", 0.0392, 0.3349, 0.7919], ["Y", 0.3177, 0.346, 0.706], ["O", 0.3438, 0.1631, 0.9605], ["Sc", 0.3296, 0.833, 0.658], ["O", 0.1601, 0.9665, 0.9089], ["O", 0.8691, 0.0127, 0.8574], ["O", 0.2454, 0.8105, 0.7316], ["O", 0.5071, 0.5129, 0.9596], ["Y", 0.1553, 0.6433, 0.9331], ["Sc", 0.9781, 0.0469, 0.721], ["Y", 0.5312, 0.5271, 0.8708], ["O", 0.164, 0.314, 0.7384], ["O", 0.4303, 0.6482, 0.7426], ["Sc", 0.0069, 0.8346, 0.9373], ["O", 0.8365, 0.6848, 0.9605], ["Sc", 0.345, 0.6516, 0.8442], ["O", 0.1645, 0.8307, 0.6342], ["Y", 0.9017, 0.7348, 0.8217], ["O", 0.9996, 0.0027, 0.6356], ["O", 0.4934, 0.4226, 0.7359], ["Y", 0.0117, 0.6625, 0.7429], ["Sc", 0.3677, 0.5321, 0.9317], ["O", 0.9842, 0.1686, 0.9057], ["O", 0.779, 0.5719, 0.7401], ["O", 0.6317, 0.6374, 0.6844], ["Sc", 0.002, 0.175, 0.6577], ["O", 0.22, 0.1491, 0.8058], ["O", 0.0403, 0.8539, 0.8561], ["Sc", 0.1972, 0.8385, 0.877], ["O", 0.9979, 0.335, 0.6788], ["O", 0.1841, 0.4808, 0.9141], ["Sc", 0.5499, 0.1602, 0.8731], ["O", 0.0228, 0.8329, 0.6807], ["Y", 0.8153, 0.3136, 0.9387], ["Sc", 0.0137, 0.9868, 0.8821], ["O", 0.4861, 0.8288, 0.6811], ["O", 0.4836, 0.9818, 0.9608], ["O", 0.7893, 0.3235, 0.892], ["O", 0.6667, 0.1638, 0.6806], ["O", 0.6736, 0.8431, 0.9591], ["O", 0.6681, 0.3391, 0.9618], ["Sc", 0.8523, 0.1879, 0.8768], ["O", 0.1294, 0.5404, 0.7441], ["O", 0.5175, 0.3259, 0.6852], ["O", 0.9945, 0.4998, 0.6346]]}, "definitions": "The barrier for holes is the channel's valence edge less the insulator's, and that for electrons is the insulator's conduction edge less the channel's. By our own rule, the glass's valence edge passes over one filled level for every 20 anions, which in oxides usually puts it 0.2 to 0.7 eV under the highest, and with nitrogen can put it further. Its conduction edge passes over up to as many empty levels that are spread over fewer than ten atoms.", "run_times": ["r²SCAN and HSE06 on the channel's crystal (4 atoms): 11 s on 16 vCPUs (Intel Xeon).", "melt, quench and vibrations of the glass with PET-MAD, 6 runs (100 atoms): 2,417 to 2,823 s each on 4 vCPUs (AMD EPYC).", "r²SCAN relaxation of the glass in the DFT code, 6 runs (100 atoms): 148 to 355 s each on 16 vCPUs (AMD EPYC, Intel Xeon).", "levels of the glass in the DFT code, once with HSE06 and twice with dielectric-dependent PBE0, 6 runs (100 atoms): 226 to 537 s each on 16 vCPUs (AMD EPYC, Intel Xeon).", "melt and quench of the insulator on the channel with PET-MAD, 10 runs (287 atoms): 957 to 1,281 s each on 16 vCPUs (AMD EPYC, Intel Xeon).", "r²SCAN relaxation of the stack in the DFT code, 10 runs (377 atoms): 318 to 1,004 s each on 16 vCPUs (AMD EPYC, Intel Xeon)."]}